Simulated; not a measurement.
{"material": "amorphous As₂₇In₁₈Ge₁₀Se₄₅", "family": "selector and phase-change alloys", "design": {"base": "Se", "second": "As", "second_percent": 27, "third": "In", "third_percent": 18, "fourth": "Ge", "fourth_percent": 10}, "nominal_atomic_percent": {"As": 27.0, "Ge": 10.0, "In": 18.0, "Se": 45.0}, "method": "One cell of this glass, which learned potentials quenched from the melt and DFT then relaxed. One cell's values scatter about the glass's. The melts were cooled under a load, which was chosen to bring six trial glasses near their measured densities. So fast a quench leaves more disorder than a real glass has, and the composition may really crystallise or unmix. VASP then calculated the cells in r²SCAN+rVV10 at one k-point, without spin. A cell counts as relaxed if no force is over 0.15 eV/Å. A learned potential proposes how the ions follow a strain or a field, and directions in which it slides are pinned. That can leave one cell's modulus a fifth too high. The moduli are Voigt's averages, an upper bound. Neighbours are counted within 0.4 Å of the sum of their covalent radii but not across four-membered rings, and their means are over the atoms. The mean bond length averages each kind of bond's median. The formation energy is from the elements' crystals and molecules, whose runs had their own cutoff and k-meshes, with no correction. The electrons' responses are plain r²SCAN's. The spectrum is of independent electrons on a finer mesh, with the empty bands raised by HSE06's shift. Tauc's line is fitted where α is 100,000 to 400,000 per cm. The index is at 1550 nm, from that spectrum alone. The index leaves out the defects' absorption, below the Tauc gap or under 0.25 eV in r²SCAN. A nearly gapless cell's index can be a fifth from the others'.", "check_against_measurements": {"summary": "Against measurements on chalcogenide films and glasses, this method's mean error, and its root-mean-square error in a change, were: density 3% low and 4% (32 cases, and 1 with no value); Young's modulus 14% low and 20% (32 cases); index 7% high and 11% (18 cases); dielectric constant κ 4% high and 24% (8 cases, and 2 with no value); Tauc gap 22% low and 29% (27 cases). Over amorphous materials of all sorts, they were 1% high and 2% for 50 bond lengths, and 1% high and 13% for 53 coordination numbers. Between like materials the Tauc gap did no better than predicting no change. There were too few cases to judge dielectric constant κ. No formation energy or thermal conductivity was compared.", "properties": {"density": {"bar": "met", "least_change_taken_as_resolved": "10%"}, "Young's modulus": {"bar": "missed, with an error in a change of 20%, against a bar of 13% and 44% for predicting no change", "least_change_taken_as_resolved": "22%"}, "refractive index": {"bar": "missed, with an error in a change of 11%, against a bar of 3.5% and 22% for predicting no change", "least_change_taken_as_resolved": "13%"}, "mean bond length": {"bar": "missed, with an error in a change of 2.7% among films, against a bar of 2% and 22% for predicting no change", "least_change_taken_as_resolved": "4%"}, "mean coordination number": {"bar": "missed, with an error in a change of 13% (15% among films), against a bar of 10% and 69% for predicting no change", "least_change_taken_as_resolved": "17%"}}, "failed": {"Tauc gap, between like materials": "an error in a change of 29%, against a bar of 9% and 24% for predicting no change"}}, "atoms_in_the_cell": {"As": 28, "Ge": 10, "In": 18, "Se": 46}, "density_g_per_cm3": 4.981, "youngs_modulus_gpa": 24.626, "mean_coordination": 3.137, "mean_bond_length_angstrom": 2.564, "formation_energy_ev_per_atom": -0.242, "static_dielectric_constant": 19.064, "refractive_index": 3.118, "tauc_gap_ev": 1.08, "bulk_modulus_gpa": 19.566, "shear_modulus_gpa": 9.543, "electronic_dielectric_constant": 9.164, "hse06_gap_between_levels_at_gamma_ev": 0.896, "failures": [], "structure_from_the_learned_potential": {"cubic_cell_side_angstrom": 14.027, "positions_angstrom": {"As": [[6.17, 1.513, 10.146], [10.663, 11.902, 3.875], [9.807, 3.445, 10.793], [8.378, 11.995, 9.344], [6.211, 9.905, 8.082], [6.321, 0.618, 1.523], [1.379, 6.272, 5.956], [1.143, 1.022, 4.137], [4.314, 10.974, 6.957], [7.663, 13.27, 7.355], [2.194, 13.58, 5.835], [1.733, 8.961, 1.966], [9.512, 13.838, 10.49], [2.435, 7.876, 10.881], [4.76, 13.492, 10.068], [3.986, 9.769, 10.916], [4.265, 1.9, 2.073], [7.574, 0.376, 11.889], [5.386, 8.232, 9.623], [7.415, 1.621, 7.98], [5.087, 1.804, 13.768], [3.368, 6.953, 8.777], [6.637, 12.213, 11.13], [11.02, 11.561, 1.42], [4.441, 0.677, 6.068], [5.604, 4.142, 2.597], [6.31, 3.859, 12.904], [5.258, 11.149, 4.607]], "Ge": [[5.847, 5.503, 0.636], [3.587, 2.612, 10.445], [9.612, 7.475, 5.836], [0.694, 9.388, 10.179], [9.62, 1.759, 8.996], [5.253, 13.078, 7.714], [11.807, 8.804, 13.413], [13.141, 6.919, 5.026], [13.737, 10.431, 4.083], [7.503, 2.608, 2.324]], "In": [[6.393, 8.316, 6.084], [10.939, 1.282, 1.974], [6.851, 8.882, 2.536], [13.542, 4.638, 1.389], [9.698, 6.637, 10.2], [2.337, 5.148, 12.959], [10.404, 4.34, 3.917], [1.895, 3.116, 7.068], [0.976, 12.587, 11.026], [11.271, 13.127, 12.432], [0.477, 2.02, 12.968], [12.809, 5.337, 11.825], [12.689, 13.972, 8.191], [11.279, 9.984, 9.212], [4.828, 9.114, 13.286], [7.016, 5.34, 4.421], [1.072, 12.534, 0.863], [8.358, 10.454, 13.356]], "Se": [[12.869, 0.056, 0.452], [1.084, 3.692, 10.967], [2.262, 8.253, 7.074], [12.22, 3.367, 13.462], [5.751, 13.476, 4.458], [9.985, 9.389, 1.266], [9.733, 0.024, 3.923], [13.632, 10.213, 1.662], [11.242, 1.888, 7.303], [11.536, 4.702, 9.601], [12.505, 2.969, 3.336], [1.263, 11.281, 8.829], [1.964, 9.79, 4.273], [13.05, 0.32, 10.799], [10.601, 6.763, 12.635], [5.091, 7.542, 3.981], [9.331, 3.128, 0.932], [0.162, 10.441, 12.27], [0.298, 6.724, 13.43], [12.992, 8.075, 9.33], [9.337, 12.973, 0.313], [4.187, 3.291, 8.192], [7.278, 8.017, 12.517], [13.031, 6.856, 2.662], [2.209, 13.943, 12.848], [11.362, 5.648, 6.152], [12.975, 12.632, 4.347], [1.264, 0.603, 7.842], [1.788, 3.41, 0.896], [4.563, 4.751, 11.5], [6.225, 10.782, 0.856], [7.938, 4.739, 10.049], [7.645, 10.324, 4.641], [0.442, 5.091, 7.796], [7.588, 6.088, 6.809], [12.323, 9.134, 5.455], [9.223, 8.526, 8.607], [2.985, 10.607, 0.841], [9.11, 6.525, 3.289], [10.674, 10.54, 11.818], [8.307, 2.824, 4.626], [11.241, 11.954, 7.622], [3.937, 6.909, 0.537], [7.785, 7.033, 0.647], [2.215, 3.121, 4.476], [2.585, 13.736, 2.671]]}}, "structure_relaxed_by_dft": {"cubic_cell_side_angstrom": 14.164, "positions_angstrom": {"As": [[6.157, 1.492, 10.247], [10.722, 12.071, 3.92], [9.903, 3.408, 10.915], [8.269, 12.043, 9.398], [6.214, 10.046, 8.244], [6.456, 0.713, 1.593], [1.399, 6.284, 6.032], [1.127, 1.047, 4.032], [4.356, 11.069, 6.988], [7.639, 13.423, 7.441], [2.133, 13.676, 5.715], [1.711, 9.123, 1.995], [9.53, 13.848, 10.572], [2.487, 7.896, 11.036], [4.606, 13.763, 9.994], [3.994, 9.854, 11.138], [4.372, 1.98, 2.181], [7.582, 0.244, 11.938], [5.4, 8.343, 9.761], [7.422, 1.614, 8.118], [5.148, 1.847, 14.0], [3.425, 7.0, 8.913], [6.442, 12.316, 11.147], [11.111, 11.757, 1.418], [4.388, 0.64, 5.993], [5.665, 4.252, 2.719], [6.285, 3.918, 13.117], [5.377, 11.211, 4.657]], "Ge": [[5.856, 5.595, 0.729], [3.553, 2.645, 10.59], [9.817, 7.505, 5.931], [0.742, 9.418, 10.341], [9.651, 1.681, 9.129], [5.197, 13.243, 7.714], [11.905, 8.991, 13.519], [13.301, 6.956, 5.058], [13.834, 10.546, 4.125], [7.582, 2.733, 2.43]], "In": [[6.688, 8.457, 6.266], [10.992, 1.216, 1.876], [7.101, 8.939, 2.601], [13.703, 4.582, 1.424], [9.772, 6.676, 10.35], [2.33, 5.23, 13.098], [10.496, 4.373, 3.744], [1.818, 3.053, 7.163], [1.035, 12.673, 11.096], [11.478, 13.227, 12.446], [0.511, 1.984, 13.114], [12.869, 5.393, 11.984], [12.719, 14.016, 8.206], [11.525, 10.032, 9.308], [4.919, 9.191, 13.518], [7.145, 5.514, 4.49], [1.222, 12.741, 0.732], [8.18, 10.822, 13.108]], "Se": [[13.172, 0.028, 0.369], [1.078, 3.712, 11.119], [2.326, 8.262, 7.155], [12.355, 3.363, 13.603], [5.783, 13.571, 4.459], [9.975, 9.679, 1.049], [9.84, 0.067, 4.001], [13.77, 10.363, 1.712], [11.241, 1.825, 7.396], [11.611, 4.706, 9.734], [12.592, 2.901, 3.316], [1.274, 11.273, 8.923], [1.923, 9.898, 4.333], [13.22, 0.29, 10.809], [10.714, 6.887, 12.769], [5.316, 7.669, 4.157], [9.434, 3.313, 1.08], [0.388, 10.511, 12.434], [0.266, 6.755, 13.591], [13.197, 8.07, 9.475], [9.657, 13.407, 0.341], [4.132, 3.239, 8.286], [7.238, 7.995, 12.659], [13.294, 6.855, 2.684], [2.365, 14.11, 12.829], [11.517, 5.617, 6.096], [13.058, 12.754, 4.416], [1.181, 0.488, 7.771], [1.852, 3.413, 0.876], [4.576, 4.815, 11.675], [6.276, 10.792, 1.017], [8.011, 4.748, 10.295], [7.788, 10.481, 4.754], [0.455, 5.131, 7.887], [7.78, 6.142, 6.93], [12.446, 9.182, 5.484], [9.435, 8.566, 8.692], [2.999, 10.765, 0.896], [9.253, 6.688, 3.348], [10.954, 10.688, 11.824], [8.424, 2.942, 4.708], [11.238, 11.992, 7.7], [3.937, 6.973, 0.618], [7.824, 7.079, 0.609], [2.111, 3.168, 4.545], [2.687, 13.979, 2.61]]}}, "run_times": ["melt and quench on a learned NEP in LAMMPS, and an anneal on PET-MAD-S 1.6, 6 runs (98 to 102 atoms): 1,529 to 1,783 s each on 4 vCPUs (AMD EPYC).", "r²SCAN+rVV10 relaxation in VASP, 6 runs (98 to 102 atoms): 498 to 1,572 s each on 16 vCPUs (AMD EPYC).", "r²SCAN response to a field in VASP, 3 runs (98 to 102 atoms): 1,123 to 2,366 s each on 16 vCPUs (AMD EPYC, Intel Xeon).", "r²SCAN+rVV10 force constants in VASP, 3 runs (98 to 102 atoms): 425 to 597 s each on 16 vCPUs (AMD EPYC, Intel Xeon).", "r²SCAN+rVV10 elastic constants in VASP, 6 runs (98 to 102 atoms): 703 to 1,461 s each on 16 vCPUs (AMD EPYC, Intel Xeon).", "HSE06 levels in VASP, 4 runs (98 to 102 atoms): 175 to 240 s each on 16 vCPUs (AMD EPYC).", "r²SCAN optical spectrum in VASP, 4 runs (98 to 102 atoms): 309 to 824 s each on 16 vCPUs (AMD EPYC, Intel Xeon).", "r²SCAN response to a field in VASP, with no result: 129 s on 16 vCPUs (AMD EPYC)."]}